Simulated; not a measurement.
{"formula": "Zr2At5Cl", "space_group": "Amm2", "property": "relaxed structure and formation energy", "method": {"name": "r²SCAN+rVV10", "program": "our DFT code", "known_error": "On crystals of molecules or chains in our tests, it missed measured formation enthalpies by 0.07 eV per atom and volumes by 3% on average."}, "notes": ["A learned potential took the relaxation's first steps, and DFT finished it. No distortion of lower symmetry was looked for, except any that an order of spins or orbitals brings, so the crystal may be unstable against one.", "The values with spin–orbit coupling rest on a further run, with no atom moved. All the others leave it out. In our tests on six compounds, our DFT code and VASP differed by 0.01 eV per atom on average in the coupling's effect on the formation energy.", "The hull is built from a list of measured and predicted phases of these elements, in the same method. Most of those were relaxed by a learned potential and then loosely by DFT, which in a few left the potential's cell as it was.", "A label such as At1 counts that element's sites, in the structure's order.", "Our list of phases has no other structure of this formula, so none was compared.", "Nearly all the compounds of At from which the hull is built are copies of like elements' compounds, so a missing competing phase is likelier than usual.", "Spin–orbit coupling, left out unless a result names it, is strong in At. In our r²SCAN tests it raised four astatides' formation energies by 0.2 eV per At atom, lowered KAtF₄'s by as much, and narrowed the astatides' gaps by up to 0.9 eV.", "Astatine has no stable isotope, so this crystal is radioactive.", "Its two gaps alone don't show whether spin–orbit coupling has inverted the bands."], "caution": "Some of these results are doubtful; see the notes after them.", "values": {"formation_energy_eV_per_atom": -1.037, "energy_above_hull_meV_per_atom": 13, "band_gap_eV": 0.14, "gap_is_direct": false, "least_direct_gap_eV": 0.39, "density_g_per_cm3": 6.64, "volume_Å3_per_atom": 39.64, "magnetic_order": "none", "formation_energy_with_spin_orbit_eV_per_atom": -0.92, "band_gap_with_spin_orbit_eV": 0.1, "least_direct_gap_with_spin_orbit_eV": 0.37, "dimensions_of_bonding": 1, "is_polar": true, "nearest_neighbours_Å": {"Zr–Cl": 2.55, "Zr–At": 2.97}, "neighbours": {"Zr": "1 Cl at 2.55 Å, 5 At (2 at 2.97, 1 at 3.02 and 2 at 3.04 Å) and 2 Zr at 3.05 and 3.54 Å [ZrClAt₅ octahedron, angles 86 to 98°]", "At1": "2 Zr at 3.02 Å (72° apart)", "At2": "2 Zr at 3.04 Å (71° apart)", "At3": "2 Zr at 2.97 Å (62° apart)", "Cl": "2 Zr at 2.55 Å (74° apart)"}, "lowest_mixture_of_other_formulas": [{"formula": "ZrAt3", "space_group": "Pmmn", "share_of_atoms": 0.833, "formation_energy_eV_per_atom": -0.836, "structure_is_by_analogy": true}, {"formula": "ZrCl4", "space_group": "P2/c", "share_of_atoms": 0.104, "formation_energy_eV_per_atom": -2.161, "structure_is_from": "the Materials Project"}, {"formula": "ZrCl2", "space_group": "R3m", "share_of_atoms": 0.062, "formation_energy_eV_per_atom": -2.04, "structure_is_from": "the Materials Project"}], "energy_above_that_mixture_meV_per_atom": 13}, "structure": {"cell": {"a": 6.599, "b": 13.012, "c": 7.387}, "sites": [["Zr", "4c", 0.2686, 0, 0], ["At", "2a", 0, 0, 0.3306], ["At", "4d", 0, 0.1592, 0.8169], ["At", "4e", 0.5, 0.1729, 0.1629], ["Cl", "2b", 0.5, 0, 0.7236]], "relaxed_in": "r²SCAN+rVV10", "before_relaxation": {"source": "a guess, made by putting other elements into another crystal's structure, with its cell estimated from like compounds, by learned potentials and a fit to DFT's volumes", "space_group": "Amm2", "cell": {"a": 6.723, "b": 14.264, "c": 7.982}, "sites": [["Zr", "4c", 0.2681, 0, 0], ["At", "2a", 0, 0, 0.3089], ["At", "4d", 0, 0.1478, 0.8301], ["At", "4e", 0.5, 0.1557, 0.1577], ["Cl", "2b", 0.5, 0, 0.7493]]}}, "notes_on_the_results": {"notes": ["With a gap as narrow as this crystal's, r²SCAN+rVV10 can put the wrong valley lowest, as it does in Ge.", "The strongest bonds, judged by their lengths, form chains, and the shortest contact between those is At–At at 4.12 Å.", "The formation energy is relative to ω-Zr (lower in r²SCAN+rVV10 than its usual form), solid At₂ (a calculated form, as the solid has never been made) and Cl₂ molecules.", "No moments survive from a start with parallel spins.", "The band gap is indirect, from the zone-boundary point k = (0.5, 1, 0) to the zone-boundary point k = (0, 1, 0). The least direct gap lies at the zone-boundary point k = (0.5, 1, 0). Here k is in the reciprocal axes of the conventional cell.", "In r²SCAN+rVV10, a gap as narrow as this crystal's is often half the real one, or less."]}, "run_times": {"relaxation_and_ground_state": ["The learned potential PET-MAD, first guess at the structure, which DFT may not use (8 atoms): 15 s on 4 vCPUs (Intel Xeon).", "Our DFT code, r²SCAN+rVV10 single point, 5 runs (8 atoms): from 22 s (48 k-points, light settings) to 1.9 min (36 k-points, spin-polarised) on 4 vCPUs (Intel Xeon), summing to 4.3 min.", "Our DFT code, r²SCAN+rVV10 relaxation, unconverged (8 atoms, 48 k-points, 30 steps): 5.0 min on 16 vCPUs (Intel Xeon).", "Our DFT code, r²SCAN+rVV10 relaxation, 2 runs (8 atoms): 41 s (72 k-points, 4 steps) and 3.4 min (120 k-points, 13 steps) on 16 vCPUs (Intel Xeon).", "Our DFT code, r²SCAN+rVV10 single point with band energies (8 atoms, 96 k-points, bands at 83 k-points): 30 s on 16 vCPUs (Intel Xeon).", "Our DFT code, r²SCAN+rVV10 single point with band energies (8 atoms, 96 k-points, bands at 8 k-points): 53 s on 4 vCPUs (Intel Xeon).", "Our DFT code, r²SCAN+rVV10+SOC single point with band energies, 2 runs (8 atoms, 48 k-points): 75 s (bands at 10 k-points) and 6.9 min (with a search for the band edges over many further k-points) on 16 vCPUs (Intel Xeon).", "Together these used 5.1 vCPU-hours."]}}